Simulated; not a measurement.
{"formula": "Sb8Se3S9", "space_group": "P-1", "property": "infrared spectrum", "method": {"name": "r²SCAN+rVV10, from the harmonic vibrations at Γ and the Born charges, with the response to a field in r²SCAN", "program": "dft", "known_error": "In our tests of r²SCAN on 200 measured infrared and Raman lines of 41 crystals, half of the frequencies were within 1.6% and nine in ten within 7%, soft ones worst, but no intensity was compared with a measurement."}, "notes": ["By symmetry, the optical modes are 60Ag, seen in Raman spectra alone; and 57Au, seen in infrared spectra alone.", "Only a few kinds of bond are examined in naming a mode's motion, so it may also stretch others.", "The lines are at their harmonic, transverse frequencies. Stability away from Γ wasn't calculated. Intensities are areas, averaged over directions and for a mole of the formula as it's written. A relative one has the largest as 100, and is null where symmetry forbids the line. Only the main shares of the kinetic energy are given.", "The values leave out spin–orbit coupling.", "The remaining notes are on the crystal's structure and ground state.", "The gap in r²SCAN+rVV10 is typically 20 to 30% too narrow, by our tests."], "structure": {"cell": {"a": 7.746, "b": 11.295, "c": 12.222, "alpha": 90.31, "beta": 108.35, "gamma": 90}, "sites": [["Sb", "2i", 0.0511, 0.4671, 0.3536], ["Sb", "2i", 0.113, 0.3342, 0.9701], ["Sb", "2i", 0.1396, 0.8228, 0.5312], ["Sb", "2i", 0.2049, 0.96, 0.1508], ["Sb", "2i", 0.3083, 0.0334, 0.8532], ["Sb", "2i", 0.3606, 0.168, 0.473], ["Sb", "2i", 0.3928, 0.6721, 0.0293], ["Sb", "2i", 0.4448, 0.5336, 0.6462], ["Se", "2i", 0.0186, 0.1958, 0.7832], ["Se", "2i", 0.0961, 0.8691, 0.944], ["Se", "2i", 0.2711, 0.3048, 0.2863], ["S", "2i", 0.0633, 0.0613, 0.3783], ["S", "2i", 0.1461, 0.3757, 0.5458], ["S", "2i", 0.187, 0.5591, 0.1204], ["S", "2i", 0.2284, 0.6893, 0.7044], ["S", "2i", 0.3143, 0.4431, 0.8739], ["S", "2i", 0.3492, 0.6203, 0.4515], ["S", "2i", 0.3983, 0.1231, 0.0468], ["S", "2i", 0.4345, 0.9414, 0.6212], ["S", "2i", 0.4776, 0.8063, 0.2051]], "relaxed_in": "r²SCAN+rVV10", "starting_structure": "an ordered model of a disordered alloy, made by putting other elements into a structure from the Materials Project or the Crystallography Open Database and relaxing it with the learned potential PET-OMat"}, "values": {"infrared_active_lines": 57, "strongest_line_cm-1": 95, "its_intensity_km_per_mol": 2614, "total_intensity_km_per_mol": 14941, "highest_polar_longitudinal_frequency_cm-1": 336, "lines": [{"frequency_cm-1": 22, "symmetry": "Au", "relative_intensity": 0, "raman_active": false, "kinetic_energy": "Sb 76%"}, {"frequency_cm-1": 31, "symmetry": "Ag", "relative_intensity": null, "raman_active": true, "kinetic_energy": "Sb 97%"}, {"frequency_cm-1": 32, "symmetry": "Au", "relative_intensity": 0, "raman_active": false, "kinetic_energy": "Sb 70%, S 15%, Se 15%"}, {"frequency_cm-1": 34, "symmetry": "Au", "relative_intensity": 4, "raman_active": false, "kinetic_energy": "Sb 93%"}, {"frequency_cm-1": 36, "symmetry": "Ag", "relative_intensity": null, "raman_active": true, "kinetic_energy": "Sb 96%"}, {"frequency_cm-1": 36, "symmetry": "Au", "relative_intensity": 0, "raman_active": false, "kinetic_energy": "Sb 97%"}, {"frequency_cm-1": 42, "symmetry": "Au", "relative_intensity": 15, "raman_active": false, "kinetic_energy": "Sb 66%, Se 18%, S 17%"}, {"frequency_cm-1": 43, "symmetry": "Ag", "relative_intensity": null, "raman_active": true, "kinetic_energy": "Sb 92%"}, {"frequency_cm-1": 45, "symmetry": "Ag", "relative_intensity": null, "raman_active": true, "kinetic_energy": "Sb 93%"}, {"frequency_cm-1": 46, "symmetry": "Ag", "relative_intensity": null, "raman_active": true, "kinetic_energy": "Sb 80%"}, {"frequency_cm-1": 47, "symmetry": "Ag", "relative_intensity": null, "raman_active": true, "kinetic_energy": "Sb 80%"}, {"frequency_cm-1": 52, "symmetry": "Au", "relative_intensity": 20, "raman_active": false, "kinetic_energy": "Sb 91%"}, {"frequency_cm-1": 53, "symmetry": "Au", "relative_intensity": 3, "raman_active": false, "kinetic_energy": "Sb 90%"}, {"frequency_cm-1": 57, "symmetry": "Au", "relative_intensity": 0, "raman_active": false, "kinetic_energy": "Sb 77%"}, {"frequency_cm-1": 58, "symmetry": "Au", "relative_intensity": 4, "raman_active": false, "kinetic_energy": "Sb 77%"}, {"frequency_cm-1": 58, "symmetry": "Ag", "relative_intensity": null, "raman_active": true, "kinetic_energy": "Sb 86%"}, {"frequency_cm-1": 59, "symmetry": "Ag", "relative_intensity": null, "raman_active": true, "kinetic_energy": "Sb 83%"}, {"frequency_cm-1": 60, "symmetry": "Ag", "relative_intensity": null, "raman_active": true, "kinetic_energy": "Sb 88%"}, {"frequency_cm-1": 62, "symmetry": "Ag", "relative_intensity": null, "raman_active": true, "kinetic_energy": "Sb 89%"}, {"frequency_cm-1": 63, "symmetry": "Au", "relative_intensity": 0, "raman_active": false, "kinetic_energy": "Sb 69%, S 21%"}, {"frequency_cm-1": 64, "symmetry": "Au", "relative_intensity": 0, "raman_active": false, "kinetic_energy": "Sb 69%, S 23%"}, {"frequency_cm-1": 68, "symmetry": "Au", "relative_intensity": 9, "raman_active": false, "kinetic_energy": "Sb 66%, Se 25%"}, {"frequency_cm-1": 71, "symmetry": "Ag", "relative_intensity": null, "raman_active": true, "kinetic_energy": "Sb 77%"}, {"frequency_cm-1": 72, "symmetry": "Ag", "relative_intensity": null, "raman_active": true, "kinetic_energy": "Sb 74%, Se 19%"}, {"frequency_cm-1": 73, "symmetry": "Au", "relative_intensity": 12, "raman_active": false, "kinetic_energy": "Sb 79%"}, {"frequency_cm-1": 74, "symmetry": "Ag", "relative_intensity": null, "raman_active": true, "kinetic_energy": "Sb 81%"}, {"frequency_cm-1": 75, "symmetry": "Au", "relative_intensity": 8, "raman_active": false, "kinetic_energy": "Sb 83%"}, {"frequency_cm-1": 75, "symmetry": "Ag", "relative_intensity": null, "raman_active": true, "kinetic_energy": "Sb 83%"}, {"frequency_cm-1": 77, "symmetry": "Au", "relative_intensity": 10, "raman_active": false, "kinetic_energy": "Sb 78%, S 16%"}, {"frequency_cm-1": 78, "symmetry": "Au", "relative_intensity": 40, "raman_active": false, "kinetic_energy": "Sb 76%, S 20%"}, {"frequency_cm-1": 82, "symmetry": "Ag", "relative_intensity": null, "raman_active": true, "kinetic_energy": "Sb 83%"}, {"frequency_cm-1": 83, "symmetry": "Au", "relative_intensity": 6, "raman_active": false, "kinetic_energy": "Sb 82%, S 17%"}, {"frequency_cm-1": 86, "symmetry": "Ag", "relative_intensity": null, "raman_active": true, "kinetic_energy": "Sb 72%"}, {"frequency_cm-1": 91, "symmetry": "Au", "relative_intensity": 8, "raman_active": false, "kinetic_energy": "Se 51%, Sb 31%, S 17%"}, {"frequency_cm-1": 92, "symmetry": "Ag", "relative_intensity": null, "raman_active": true, "kinetic_energy": "Se 45%, Sb 32%, S 22%"}, {"frequency_cm-1": 95, "symmetry": "Au", "relative_intensity": 100, "raman_active": false, "kinetic_energy": "Se 42%, Sb 36%, S 22%"}, {"frequency_cm-1": 96, "symmetry": "Ag", "relative_intensity": null, "raman_active": true, "kinetic_energy": "Sb 59%, Se 24%, S 17%"}, {"frequency_cm-1": 97, "symmetry": "Au", "relative_intensity": 31, "raman_active": false, "kinetic_energy": "Se 38%, Sb 35%, S 27%"}, {"frequency_cm-1": 98, "symmetry": "Ag", "relative_intensity": null, "raman_active": true, "kinetic_energy": "Sb 57%, S 29%"}, {"frequency_cm-1": 107, "symmetry": "Au", "relative_intensity": 30, "raman_active": false, "kinetic_energy": "S 39%, Sb 38%, Se 23%"}, {"frequency_cm-1": 108, "symmetry": "Ag", "relative_intensity": null, "raman_active": true, "kinetic_energy": "Sb 71%, Se 18%"}, {"frequency_cm-1": 112, "symmetry": "Ag", "relative_intensity": null, "raman_active": true, "kinetic_energy": "Sb 75%"}, {"frequency_cm-1": 116, "symmetry": "Ag", "relative_intensity": null, "raman_active": true, "kinetic_energy": "Sb 52%, S 29%, Se 19%"}, {"frequency_cm-1": 116, "symmetry": "Au", "relative_intensity": 3, "raman_active": false, "kinetic_energy": "Sb 50%, S 32%, Se 18%"}, {"frequency_cm-1": 117, "symmetry": "Ag", "relative_intensity": null, "raman_active": true, "kinetic_energy": "Sb 51%, S 37%"}, {"frequency_cm-1": 118, "symmetry": "Au", "relative_intensity": 16, "raman_active": false, "kinetic_energy": "S 52%, Sb 42%"}, {"frequency_cm-1": 121, "symmetry": "Ag", "relative_intensity": null, "raman_active": true, "kinetic_energy": "Sb 73%"}, {"frequency_cm-1": 122, "symmetry": "Au", "relative_intensity": 34, "raman_active": false, "kinetic_energy": "S 52%, Sb 45%"}, {"frequency_cm-1": 124, "symmetry": "Ag", "relative_intensity": null, "raman_active": true, "kinetic_energy": "Se 51%, Sb 30%, S 19%"}, {"frequency_cm-1": 124, "symmetry": "Au", "relative_intensity": 0, "raman_active": false, "kinetic_energy": "Sb 46%, Se 35%, S 19%"}, {"frequency_cm-1": 127, "symmetry": "Ag", "relative_intensity": null, "raman_active": true, "kinetic_energy": "Sb 42%, Se 42%, S 16%"}, {"frequency_cm-1": 127, "symmetry": "Au", "relative_intensity": 0, "raman_active": false, "kinetic_energy": "S 64%, Sb 34%"}, {"frequency_cm-1": 130, "symmetry": "Ag", "relative_intensity": null, "raman_active": true, "kinetic_energy": "Se 65%, Sb 23%"}, {"frequency_cm-1": 130, "symmetry": "Au", "relative_intensity": 4, "raman_active": false, "kinetic_energy": "Sb 44%, S 37%, Se 20%"}, {"frequency_cm-1": 134, "symmetry": "Ag", "relative_intensity": null, "raman_active": true, "kinetic_energy": "Se 70%, Sb 20%", "motion": "stretches Sb–Se"}, {"frequency_cm-1": 140, "symmetry": "Au", "relative_intensity": 1, "raman_active": false, "kinetic_energy": "Se 58%, Sb 25%, S 17%", "motion": "stretches Sb–Se"}, {"frequency_cm-1": 146, "symmetry": "Ag", "relative_intensity": null, "raman_active": true, "kinetic_energy": "S 41%, Sb 30%, Se 29%"}, {"frequency_cm-1": 150, "symmetry": "Ag", "relative_intensity": null, "raman_active": true, "kinetic_energy": "S 38%, Se 34%, Sb 28%", "motion": "stretches Sb–S and Sb–Se"}, {"frequency_cm-1": 152, "symmetry": "Au", "relative_intensity": 2, "raman_active": false, "kinetic_energy": "S 62%, Se 23%, Sb 15%"}, {"frequency_cm-1": 154, "symmetry": "Ag", "relative_intensity": null, "raman_active": true, "kinetic_energy": "S 60%, Se 24%, Sb 16%"}, {"frequency_cm-1": 155, "symmetry": "Au", "relative_intensity": 0, "raman_active": false, "kinetic_energy": "S 61%, Sb 23%, Se 15%"}, {"frequency_cm-1": 155, "symmetry": "Ag", "relative_intensity": null, "raman_active": true, "kinetic_energy": "S 80%"}, {"frequency_cm-1": 157, "symmetry": "Ag", "relative_intensity": null, "raman_active": true, "kinetic_energy": "S 62%, Se 20%, Sb 18%"}, {"frequency_cm-1": 165, "symmetry": "Ag", "relative_intensity": null, "raman_active": true, "kinetic_energy": "S 71%, Se 20%"}, {"frequency_cm-1": 168, "symmetry": "Au", "relative_intensity": 11, "raman_active": false, "kinetic_energy": "Se 49%, S 38%", "motion": "stretches Sb–Se"}, {"frequency_cm-1": 169, "symmetry": "Au", "relative_intensity": 3, "raman_active": false, "kinetic_energy": "S 53%, Se 39%"}, {"frequency_cm-1": 171, "symmetry": "Au", "relative_intensity": 6, "raman_active": false, "kinetic_energy": "Se 46%, S 39%", "motion": "stretches Sb–Se"}, {"frequency_cm-1": 173, "symmetry": "Au", "relative_intensity": 7, "raman_active": false, "kinetic_energy": "Se 49%, S 40%"}, {"frequency_cm-1": 173, "symmetry": "Ag", "relative_intensity": null, "raman_active": true, "kinetic_energy": "S 55%, Se 29%, Sb 16%"}, {"frequency_cm-1": 178, "symmetry": "Ag", "relative_intensity": null, "raman_active": true, "kinetic_energy": "S 44%, Se 33%, Sb 23%", "motion": "stretches Sb–Se"}, {"frequency_cm-1": 180, "symmetry": "Ag", "relative_intensity": null, "raman_active": true, "kinetic_energy": "S 39%, Se 35%, Sb 26%", "motion": "stretches Sb–Se"}, {"frequency_cm-1": 182, "symmetry": "Au", "relative_intensity": 10, "raman_active": false, "kinetic_energy": "S 41%, Se 38%, Sb 21%"}, {"frequency_cm-1": 185, "symmetry": "Au", "relative_intensity": 8, "raman_active": false, "kinetic_energy": "S 58%, Sb 21%, Se 21%"}, {"frequency_cm-1": 188, "symmetry": "Ag", "relative_intensity": null, "raman_active": true, "kinetic_energy": "S 63%, Sb 20%, Se 17%"}, {"frequency_cm-1": 190, "symmetry": "Ag", "relative_intensity": null, "raman_active": true, "kinetic_energy": "S 93%", "motion": "stretches Sb–S"}, {"frequency_cm-1": 193, "symmetry": "Au", "relative_intensity": 3, "raman_active": false, "kinetic_energy": "Se 42%, S 29%, Sb 29%", "motion": "stretches Sb–Se"}, {"frequency_cm-1": 198, "symmetry": "Ag", "relative_intensity": null, "raman_active": true, "kinetic_energy": "S 85%", "motion": "stretches Sb–S"}, {"frequency_cm-1": 204, "symmetry": "Au", "relative_intensity": 4, "raman_active": false, "kinetic_energy": "S 71%, Se 17%", "motion": "stretches Sb–S"}, {"frequency_cm-1": 205, "symmetry": "Au", "relative_intensity": 21, "raman_active": false, "kinetic_energy": "S 71%, Sb 19%", "motion": "stretches Sb–S"}, {"frequency_cm-1": 205, "symmetry": "Ag", "relative_intensity": null, "raman_active": true, "kinetic_energy": "Se 42%, S 32%, Sb 26%", "motion": "stretches Sb–Se"}, {"frequency_cm-1": 208, "symmetry": "Au", "relative_intensity": 16, "raman_active": false, "kinetic_energy": "S 87%", "motion": "stretches Sb–S"}, {"frequency_cm-1": 208, "symmetry": "Ag", "relative_intensity": null, "raman_active": true, "kinetic_energy": "S 73%, Se 20%", "motion": "stretches Sb–S"}, {"frequency_cm-1": 212, "symmetry": "Ag", "relative_intensity": null, "raman_active": true, "kinetic_energy": "S 75%, Se 19%", "motion": "stretches Sb–S"}, {"frequency_cm-1": 215, "symmetry": "Au", "relative_intensity": 8, "raman_active": false, "kinetic_energy": "S 68%, Sb 17%, Se 15%", "motion": "stretches Sb–S"}, {"frequency_cm-1": 216, "symmetry": "Au", "relative_intensity": 4, "raman_active": false, "kinetic_energy": "S 83%", "motion": "stretches Sb–S"}, {"frequency_cm-1": 218, "symmetry": "Ag", "relative_intensity": null, "raman_active": true, "kinetic_energy": "S 68%, Se 21%", "motion": "stretches Sb–S"}, {"frequency_cm-1": 219, "symmetry": "Au", "relative_intensity": 5, "raman_active": false, "kinetic_energy": "S 84%", "motion": "stretches Sb–S"}, {"frequency_cm-1": 219, "symmetry": "Ag", "relative_intensity": null, "raman_active": true, "kinetic_energy": "S 93%", "motion": "stretches Sb–S"}, {"frequency_cm-1": 221, "symmetry": "Au", "relative_intensity": 21, "raman_active": false, "kinetic_energy": "S 91%", "motion": "stretches Sb–S"}, {"frequency_cm-1": 224, "symmetry": "Ag", "relative_intensity": null, "raman_active": true, "kinetic_energy": "S 91%", "motion": "stretches Sb–S"}, {"frequency_cm-1": 230, "symmetry": "Ag", "relative_intensity": null, "raman_active": true, "kinetic_energy": "S 91%", "motion": "stretches Sb–S"}, {"frequency_cm-1": 232, "symmetry": "Au", "relative_intensity": 16, "raman_active": false, "kinetic_energy": "S 82%, Sb 15%", "motion": "stretches Sb–S"}, {"frequency_cm-1": 238, "symmetry": "Au", "relative_intensity": 12, "raman_active": false, "kinetic_energy": "S 74%, Sb 16%", "motion": "stretches Sb–S"}, {"frequency_cm-1": 239, "symmetry": "Ag", "relative_intensity": null, "raman_active": true, "kinetic_energy": "S 83%", "motion": "stretches Sb–S"}, {"frequency_cm-1": 241, "symmetry": "Ag", "relative_intensity": null, "raman_active": true, "kinetic_energy": "S 82%", "motion": "stretches Sb–S"}, {"frequency_cm-1": 246, "symmetry": "Au", "relative_intensity": 2, "raman_active": false, "kinetic_energy": "S 77%, Sb 20%", "motion": "stretches Sb–S"}, {"frequency_cm-1": 248, "symmetry": "Ag", "relative_intensity": null, "raman_active": true, "kinetic_energy": "S 78%, Sb 19%", "motion": "stretches Sb–S"}, {"frequency_cm-1": 249, "symmetry": "Au", "relative_intensity": 2, "raman_active": false, "kinetic_energy": "S 86%", "motion": "stretches Sb–S"}, {"frequency_cm-1": 250, "symmetry": "Ag", "relative_intensity": null, "raman_active": true, "kinetic_energy": "S 86%", "motion": "stretches Sb–S"}, {"frequency_cm-1": 255, "symmetry": "Ag", "relative_intensity": null, "raman_active": true, "kinetic_energy": "S 89%", "motion": "stretches Sb–S"}, {"frequency_cm-1": 255, "symmetry": "Au", "relative_intensity": 3, "raman_active": false, "kinetic_energy": "S 85%", "motion": "stretches Sb–S"}, {"frequency_cm-1": 257, "symmetry": "Au", "relative_intensity": 0, "raman_active": false, "kinetic_energy": "S 88%", "motion": "stretches Sb–S"}, {"frequency_cm-1": 259, "symmetry": "Ag", "relative_intensity": null, "raman_active": true, "kinetic_energy": "S 87%", "motion": "stretches Sb–S"}, {"frequency_cm-1": 277, "symmetry": "Au", "relative_intensity": 19, "raman_active": false, "kinetic_energy": "S 83%", "motion": "stretches Sb–S"}, {"frequency_cm-1": 285, "symmetry": "Ag", "relative_intensity": null, "raman_active": true, "kinetic_energy": "S 82%, Sb 18%", "motion": "stretches Sb–S"}, {"frequency_cm-1": 287, "symmetry": "Au", "relative_intensity": 4, "raman_active": false, "kinetic_energy": "S 86%", "motion": "stretches Sb–S"}, {"frequency_cm-1": 289, "symmetry": "Ag", "relative_intensity": null, "raman_active": true, "kinetic_energy": "S 85%", "motion": "stretches Sb–S"}, {"frequency_cm-1": 294, "symmetry": "Ag", "relative_intensity": null, "raman_active": true, "kinetic_energy": "S 84%, Sb 16%", "motion": "stretches Sb–S"}, {"frequency_cm-1": 303, "symmetry": "Ag", "relative_intensity": null, "raman_active": true, "kinetic_energy": "S 87%", "motion": "stretches Sb–S"}, {"frequency_cm-1": 304, "symmetry": "Au", "relative_intensity": 1, "raman_active": false, "kinetic_energy": "S 86%", "motion": "stretches Sb–S"}, {"frequency_cm-1": 308, "symmetry": "Au", "relative_intensity": 2, "raman_active": false, "kinetic_energy": "S 83%, Sb 17%", "motion": "stretches Sb–S"}, {"frequency_cm-1": 313, "symmetry": "Ag", "relative_intensity": null, "raman_active": true, "kinetic_energy": "S 85%", "motion": "stretches Sb–S"}, {"frequency_cm-1": 313, "symmetry": "Au", "relative_intensity": 0, "raman_active": false, "kinetic_energy": "S 84%, Sb 16%", "motion": "stretches Sb–S"}, {"frequency_cm-1": 314, "symmetry": "Ag", "relative_intensity": null, "raman_active": true, "kinetic_energy": "S 85%", "motion": "stretches Sb–S"}, {"frequency_cm-1": 315, "symmetry": "Ag", "relative_intensity": null, "raman_active": true, "kinetic_energy": "S 85%, Sb 15%", "motion": "stretches Sb–S"}, {"frequency_cm-1": 320, "symmetry": "Au", "relative_intensity": 12, "raman_active": false, "kinetic_energy": "S 79%, Sb 20%", "motion": "stretches Sb–S"}, {"frequency_cm-1": 332, "symmetry": "Au", "relative_intensity": 4, "raman_active": false, "kinetic_energy": "S 78%, Sb 21%", "motion": "stretches Sb–S"}]}, "ground_state": {"method": "r²SCAN+rVV10", "program": "dft", "energy_above_hull_meV_per_atom": 4, "magnetic_order": "none"}, "notes_on_the_results": {"notes": ["The Born charges, as means over directions and each element's atoms, are 4.51 for Sb, −2.68 for Se and −3.12 for S. A line's dipole needn't follow from the mean Born charges, since their principal values run from 1.64 to 6.87 for Sb, from −3.97 to −1.15 for Se and from −5.04 to −1.14 for S."]}, "run_times": {"this_property": ["r²SCAN+rVV10 finite-difference Γ-point phonons with their ground state, 2 runs (40 atoms): 43 min (24 k-points) and 2.3 h (90 k-points) on 16 vCPUs (AMD EPYC).", "r²SCAN DFPT permittivity and Born charges with their ground state (40 atoms, 24 k-points, further k-points of its own for the field's response): 9.4 min on 16 vCPUs (AMD EPYC).", "Together these used 52 vCPU-hours."]}}